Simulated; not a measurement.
{"formula": "Na4Sn3F10", "space_group": "C2/c", "property": "band gap", "method": {"name": "HSE06, without phonons or spin–orbit coupling, but for the values that name the coupling", "program": "dft"}, "notes": ["HSE06's band edges were sought on its k-mesh, at points where the ground state's bands lie at or near their edges, and where its own levels pointed to a narrower gap. So a place that symmetry doesn't fix is usually taken from those bands, and is only rough.", "The change that spin–orbit coupling makes to the gap is from HSE06 made self-consistent with it.", "Coordinates of k are in the reciprocal axes of the conventional cell."], "caution": "The crystal's structure or ground state is in some doubt; see the notes after the results.", "values": {"band_gap_eV": 4.22, "gap_type": "indirect", "valence_top_at": "near k = (0.65, 0, 0)", "conduction_bottom_at": "near k = (0.56, 0, 0.45)", "least_direct_gap_eV": 4.62, "least_direct_gap_at": "near k = (0.43, 0, 0.31)", "band_gap_with_spin_orbit_eV": 4.21, "least_direct_gap_with_spin_orbit_eV": 4.61}, "structure": {"cell": {"a": 12.001, "b": 18.049, "c": 5.403, "beta": 91.77}, "sites": [["Na", "4e", 0, 0.0471, 0.25], ["Na", "4e", 0, 0.8442, 0.25], ["Na", "8f", 0.1713, 0.2291, 0.2498], ["Sn", "4e", 0, 0.657, 0.25], ["Sn", "8f", 0.2488, 0.0809, 0.8347], ["F", "8f", 0.036, 0.2587, 0.515], ["F", "8f", 0.1045, 0.0491, 0.614], ["F", "8f", 0.122, 0.122, 0.0499], ["F", "8f", 0.1693, 0.3195, 0.9349], ["F", "8f", 0.2328, 0.1703, 0.6075]], "relaxed_in": "r²SCAN", "starting_structure": "a measured one from the Crystallography Open Database"}, "ground_state": {"method": "r²SCAN", "program": "dft", "energy_above_hull_meV_per_atom": 0, "band_gap_eV": 3.62, "band_gap_with_spin_orbit_eV": 3.61, "magnetic_order": "none"}, "notes_on_the_results": {"notes": ["The remaining notes are on the crystal's structure and ground state.", "Its volume ends 5% smaller than in the measured structure from which it began, which is beyond the usual error."], "on_the_method": {"known_error": "In our tests on ten ionic halides to which it gave 4 to 6 eV, HSE06 was 1.1 to 2.6 eV narrower than the measured band gap."}}, "run_times": {"this_property": ["HSE06 single point with band energies, 2 runs (34 atoms): 23 s (9 k-points, bands at 2 k-points) and 45 s (12 k-points, bands at 6 k-points) on 16 vCPUs (AMD EPYC).", "HSE06+SOC single point with band energies (34 atoms, 9 k-points, bands at 2 k-points): 1.7 min on 32 vCPUs (AMD EPYC).", "Together these used 73 vCPU-minutes."]}}